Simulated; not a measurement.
{"formula": "EuAmO4", "space_group": "R-3m", "property": "band gap", "method": {"name": "HSE06, without phonons or spin–orbit coupling", "program": "our DFT code", "known_error": "We have no test on such magnets, and in our tests on four magnetic dioxides of actinides HSE06 missed the measured gap by 0.3 eV on average."}, "notes": ["The least direct gap is taken within one spin.", "With americium this gap may depend on the code: in our one test, of its diiodide, VASP's was 0.4 eV narrower than our DFT code's.", "HSE06's band edges were sought on its k-mesh, at points where the ground state's bands lie at or near their edges, and where its own levels pointed to a narrower gap. So a place that symmetry doesn't fix is usually taken from those bands, and is only rough.", "HSE06 with spin–orbit coupling isn't set up here for magnets.", "Spin–orbit coupling, which is left out, splits a partly filled f shell, and may change this gap markedly.", "Coordinates of k are in the reciprocal axes of the conventional cell.", "The remaining notes are on the crystal's structure and ground state.", "One compound that might be among its lowest competing phases, Eu₅Am₅O₁₉ (structure by analogy, space group P1, with 29 atoms in its primitive cell), went uncalculated, so the energy above the hull may be too low.", "Nearly all the compounds of Am from which the hull is built are copies of like elements' compounds, so a missing competing phase is likelier than usual.", "r²SCAN can make the volume of a compound of divalent Eu 5% too small. It also binds trivalent Eu too weakly, by about 0.6 eV for each Eu atom beyond its usual error, in our test against measurement.", "A partly filled 5f shell has several states in r²SCAN, and a calculation can end in one that is up to 0.1 eV per atom above the lowest, with another gap and another ranking of the magnetic orders. In our tests against measurement, r²SCAN bound trivalent americium too weakly, by about 0.8 eV for each Am atom, and tetravalent by 0.4. So it can make americium divalent where it really isn't.", "The ground state's moments on americium are the spins alone, without the orbital moments that spin–orbit coupling brings. In trivalent americium, the usual kind, the orbital moment cancels the spin, so americium may really have no moment.", "r²SCAN can give a metal moments that are too large, or that the real one lacks, and can choose the wrong order."], "caution": "Some of these results are doubtful; see the notes after them.", "structure": {"cell": {"a": 3.848, "c": 18.24}, "sites": [["Eu", "3a", 0, 0, 0], ["Am", "3b", 0, 0, 0.5], ["O", "6c", 0, 0, 0.1326], ["O", "6c", 0, 0, 0.3822]], "relaxed_in": "r²SCAN", "starting_structure": "a guess, made by putting other elements into another crystal's structure, with its cell estimated from like compounds, by learned potentials and a fit to DFT's volumes"}, "values": {"band_gap_eV": 0.3, "gap_type": "indirect", "valence_top_at": "Γ", "conduction_bottom_at": "near k = (0.29, 0.29, 0)", "least_direct_gap_eV": 1.18, "least_direct_gap_at": "near k = (0.29, 0.14, 0.25)", "band_gap_with_spin_orbit_eV": null}, "ground_state": {"method": "r²SCAN", "program": "our DFT code", "energy_above_hull_meV_per_atom": 0, "band_gap_eV": 0.0, "band_gap_with_spin_orbit_eV": 0.0, "magnetic_order": "ferromagnetic"}, "notes_on_the_results": {"notes": ["Both edges belong to the majority spin.", "HSE06's state is the lower of two that were found with the d or f orbitals filled differently, by 2 meV per atom.", "The remaining notes are on the crystal's structure and ground state.", "Its Eu has a moment of about 6 μB, which marks it as trivalent, or nearly so. The real trivalent ion has no moment in its ground state, since its orbital moment, which is left out here, cancels its spin. r²SCAN also puts its one empty majority-spin 4f level at or just above the Fermi level, which closes any real gap or makes it far too narrow.", "r²SCAN puts europium's filled 4f states too high, which often closes a gap, and then makes its magnetic order unreliable. In that functional the crystal's electrons nearly fill whole bands, so the real one may well be a semiconductor. r²SCAN puts the filled 5f levels of americium too high and the empty ones too low, which can close a gap, and then makes its magnetic order unreliable. Such salts are usually insulators, so the real crystal may well have a gap."]}, "run_times": {"this_property": ["Our DFT code, HSE06 single point with band energies, 4 runs (6 atoms, 196 k-points, bands at 10 k-points, spin-polarised): 2.6 to 4.9 min each on 16 vCPUs (Intel Xeon), summing to 14 min.", "Our DFT code, PBEsol+U single point, 3 runs (6 atoms, 32 k-points, spin-polarised): 6 to 9 s each on 4 vCPUs (Intel Xeon), summing to 23 s.", "Our DFT code, PBEsol+U search for the lowest filling of the orbitals (6 atoms, 32 k-points, spin-polarised, light settings): 35 s on 4 vCPUs (Intel Xeon).", "Together these used 3.9 vCPU-hours."]}}